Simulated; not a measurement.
{"material": "amorphous Hf₇₀Ta₃₀ oxide", "family": "amorphous high-κ oxides", "design": {"base": "Hf", "second": "Ta", "second_percent": 30, "third": null, "third_percent": 0, "fourth": null, "fourth_percent": 0, "nitrogen": 0}, "nominal_atomic_percent": {"Hf": 22.22, "O": 68.25, "Ta": 9.52}, "method": "One cell of this glass, which learned potentials quenched from the melt and DFT then relaxed. One cell's values scatter about the glass's. Springs kept the hot anions from pairing. So fast a quench leaves more disorder than a real glass has, and the composition may really crystallise or unmix. VASP then calculated the cells in r²SCAN+rVV10 at one k-point, without spin. A learned potential proposes how the ions follow a strain or a field, and directions in which it slides are pinned. That can leave one cell's modulus a fifth too high. The moduli are Voigt's averages, an upper bound. Neighbours are counted within 1.32 times the cation's usual distance to its three nearest anions, and their means are over the cations. The mean bond length averages each kind of bond's median. The formation energy is from the elements' crystals and molecules, with no correction. The electrons' responses are plain r²SCAN's. The spectrum is of independent electrons on a finer mesh, with the empty bands raised by HSE06's shift. Tauc's line is fitted where α is 30,000 to 200,000 per cm, and no gap is given where it ends well below the cells' lowest transitions. The index is at 633 nm, from ε∞ in a finite field, with that spectrum's dispersion.", "check_against_measurements": {"summary": "Against measurements on dense films and bulk glasses of oxides and oxynitrides, this method's mean error, and its root-mean-square error in a change, were: density 1% low and 5% (45 cases); Young's modulus 18% low and 21% (29 cases); index 1% high and 3% (34 cases); dielectric constant κ 3% low and 37% (76 cases); Tauc gap 13% low and 23% (31 cases, and 1 with no value). Over amorphous materials of all sorts, they were 1% high and 2% for 50 bond lengths, and 1% high and 13% for 53 coordination numbers. No formation energy or thermal conductivity was compared.", "properties": {"density": {"bar": "met", "least_change_taken_as_resolved": "12%"}, "Young's modulus": {"bar": "missed, with an error in a change of 21% (23% among films), against a bar of 11% and 64% for predicting no change", "least_change_taken_as_resolved": "26%"}, "refractive index": {"bar": "missed, with an error in a change of 4.1% among films, against a bar of 3.5% and 19% for predicting no change", "least_change_taken_as_resolved": "7%"}, "dielectric constant κ": {"bar": "missed, with an error in a change of 37% (45% among films), against a bar of 15% and 90% for predicting no change", "least_change_taken_as_resolved": "57%"}, "Tauc gap": {"bar": "missed, with an error in a change of 23%, against a bar of 9% and 39% for predicting no change", "least_change_taken_as_resolved": "26%"}, "mean bond length": {"bar": "missed, with an error in a change of 2.7% among films, against a bar of 2% and 22% for predicting no change", "least_change_taken_as_resolved": "4%"}, "mean coordination number": {"bar": "missed, with an error in a change of 13% (15% among films), against a bar of 10% and 69% for predicting no change", "least_change_taken_as_resolved": "17%"}}}, "atoms_in_the_cell": {"Hf": 23, "O": 71, "Ta": 10}, "density_g_per_cm3": 9.171, "youngs_modulus_gpa": 145.63, "mean_coordination": 6.515, "mean_bond_length_angstrom": 2.088, "formation_energy_ev_per_atom": -3.481, "bulk_modulus_gpa": 128.1, "shear_modulus_gpa": 55.562, "failures": [], "structure_from_the_learned_potential": {"cubic_cell_side_angstrom": 10.964, "positions_angstrom": {"Hf": [[7.494, 9.678, 6.409], [9.121, 0.156, 10.768], [4.474, 7.599, 0.368], [0.729, 5.468, 5.262], [4.769, 1.93, 1.991], [0.215, 7.3, 10.077], [7.677, 8.196, 0.253], [2.662, 10.293, 0.15], [9.106, 1.93, 8.173], [6.679, 10.122, 2.486], [6.946, 5.128, 1.942], [0.893, 1.938, 1.071], [3.857, 4.758, 2.826], [3.736, 1.475, 5.223], [2.894, 4.559, 10.66], [4.005, 10.157, 7.945], [6.193, 5.918, 5.328], [0.235, 4.375, 8.735], [8.828, 7.646, 4.132], [5.925, 2.171, 9.555], [7.23, 2.358, 5.882], [0.592, 9.351, 5.518], [2.801, 2.277, 8.572]], "O": [[10.711, 1.815, 3.021], [4.631, 1.127, 8.378], [8.062, 6.079, 0.338], [3.677, 2.825, 3.666], [7.855, 1.303, 9.77], [1.55, 9.827, 7.263], [8.023, 0.544, 6.863], [10.571, 8.572, 8.418], [7.994, 8.21, 7.937], [2.641, 5.918, 1.352], [2.215, 8.812, 4.392], [3.758, 6.26, 9.87], [8.676, 8.147, 2.109], [1.957, 5.333, 3.592], [9.894, 0.107, 8.797], [0.584, 3.874, 1.719], [7.141, 2.841, 7.894], [3.601, 3.452, 1.185], [0.24, 7.382, 1.233], [2.741, 0.913, 1.468], [6.834, 4.124, 5.269], [6.32, 7.864, 6.068], [5.781, 3.653, 2.508], [5.221, 1.27, 0.214], [2.241, 0.532, 4.126], [1.65, 2.827, 10.407], [3.979, 8.033, 7.87], [0.49, 0.218, 10.816], [4.234, 3.365, 9.536], [5.011, 5.936, 7.178], [5.972, 9.595, 7.875], [9.747, 1.938, 0.641], [9.336, 2.759, 6.333], [3.349, 8.877, 1.556], [9.366, 10.753, 1.936], [4.123, 9.401, 10.156], [5.166, 5.925, 1.386], [7.475, 9.429, 4.217], [0.281, 2.467, 8.195], [0.781, 5.378, 10.578], [10.566, 5.278, 7.054], [6.069, 8.414, 1.535], [2.39, 0.243, 9.14], [9.632, 6.308, 9.143], [10.926, 0.335, 5.637], [6.142, 7.634, 9.982], [2.307, 4.431, 8.497], [4.763, 10.77, 2.934], [5.713, 1.409, 5.165], [8.533, 6.475, 5.812], [7.422, 10.169, 0.438], [1.421, 8.947, 10.186], [2.888, 2.44, 6.656], [8.599, 1.757, 4.287], [10.503, 8.857, 3.71], [3.891, 10.586, 6.077], [9.357, 8.908, 5.977], [1.449, 6.847, 8.527], [6.735, 3.917, 10.603], [9.306, 3.712, 9.345], [7.166, 5.844, 8.27], [4.667, 5.876, 4.199], [9.67, 8.956, 10.859], [2.448, 5.855, 6.161], [8.503, 3.794, 2.225], [7.329, 6.334, 3.515], [0.213, 7.403, 5.994], [10.502, 6.102, 3.558], [7.019, 1.195, 2.227], [0.647, 3.462, 5.123], [1.211, 9.956, 2.044]], "Ta": [[5.978, 7.54, 7.975], [0.808, 5.647, 2.078], [8.772, 2.006, 2.367], [7.94, 4.992, 9.693], [3.098, 6.244, 7.846], [2.842, 10.043, 3.168], [10.495, 1.997, 4.976], [0.609, 10.167, 8.873], [9.6, 7.161, 7.238], [10.434, 9.176, 1.852]]}}, "structure_relaxed_by_dft": {"cubic_cell_side_angstrom": 10.848, "positions_angstrom": {"Hf": [[7.032, 9.971, 5.994], [9.02, 0.126, 10.636], [4.41, 7.471, 0.515], [0.658, 5.539, 5.154], [4.739, 1.932, 1.892], [0.134, 7.246, 10.0], [7.64, 8.039, 10.823], [2.538, 10.02, 0.61], [9.238, 1.936, 8.066], [6.663, 10.066, 2.211], [6.969, 5.057, 1.781], [0.927, 1.979, 1.105], [3.91, 4.804, 2.847], [3.939, 1.215, 4.873], [2.892, 4.498, 10.547], [3.8, 10.228, 7.509], [6.15, 5.92, 5.282], [0.331, 4.514, 8.578], [8.724, 7.588, 4.013], [5.907, 2.091, 9.448], [7.224, 2.439, 5.9], [0.177, 9.231, 5.666], [2.681, 2.226, 8.431]], "O": [[10.65, 1.682, 3.034], [4.632, 1.07, 8.283], [7.932, 5.94, 0.108], [3.777, 2.81, 3.765], [7.872, 1.309, 9.542], [1.712, 9.737, 7.072], [8.045, 0.652, 6.871], [10.489, 8.53, 7.966], [7.845, 8.191, 8.4], [2.698, 5.988, 1.33], [1.794, 8.41, 4.718], [3.642, 6.206, 9.751], [8.706, 8.061, 1.955], [1.956, 5.342, 3.536], [10.159, 0.293, 8.879], [0.59, 3.837, 1.773], [7.226, 3.131, 7.927], [3.454, 3.455, 1.276], [0.266, 7.405, 1.207], [2.73, 1.009, 1.328], [6.181, 3.968, 5.383], [6.352, 7.899, 6.036], [5.755, 3.634, 2.484], [5.288, 1.187, 0.19], [2.324, 0.295, 4.018], [1.575, 2.819, 10.231], [3.835, 8.142, 7.879], [0.367, 10.743, 0.51], [4.156, 3.236, 9.477], [4.954, 6.037, 7.173], [5.795, 9.671, 7.656], [9.707, 1.921, 0.598], [9.237, 2.91, 6.27], [3.587, 8.677, 2.057], [8.971, 10.647, 1.917], [3.994, 9.233, 10.434], [5.126, 5.745, 1.354], [7.289, 9.386, 3.977], [0.486, 2.563, 7.908], [0.795, 5.36, 10.561], [10.355, 5.295, 6.935], [6.139, 8.239, 1.411], [2.294, 0.263, 9.145], [9.526, 6.206, 9.038], [10.728, 0.429, 5.817], [5.912, 7.403, 9.854], [2.391, 4.369, 8.264], [4.857, 0.091, 2.977], [5.936, 0.934, 5.429], [8.266, 6.295, 5.603], [7.292, 10.014, 0.155], [1.465, 8.792, 10.032], [2.949, 1.37, 6.58], [8.506, 1.889, 4.269], [10.204, 9.104, 3.746], [4.065, 9.881, 5.443], [8.831, 8.862, 5.994], [1.29, 6.639, 8.454], [6.666, 3.85, 10.446], [9.401, 3.664, 9.275], [7.327, 5.905, 7.86], [4.601, 6.113, 4.141], [9.625, 8.872, 10.586], [2.333, 6.003, 6.102], [8.525, 3.801, 2.171], [7.236, 6.225, 3.396], [10.499, 7.286, 5.653], [10.365, 6.1, 3.402], [6.971, 1.318, 2.082], [0.692, 3.506, 5.063], [1.404, 9.495, 2.329]], "Ta": [[5.899, 7.683, 7.932], [0.834, 5.648, 1.998], [8.722, 1.99, 2.313], [7.849, 4.768, 9.311], [3.069, 6.302, 7.787], [2.987, 9.432, 3.768], [10.424, 2.04, 4.954], [0.77, 9.951, 8.703], [9.091, 7.06, 7.183], [10.408, 9.229, 1.835]]}}, "run_times": ["melt and quench on the learned potential PET-MAD-S 1.6, 6 runs (101 to 104 atoms): 3,814 to 5,096 s each on 4 vCPUs (Intel Xeon).", "r²SCAN+rVV10 relaxation in VASP, 6 runs (101 to 104 atoms): 381 to 1,982 s each on 16 vCPUs (AMD EPYC, Intel Xeon).", "r²SCAN response to a field in VASP, 4 runs (101 to 104 atoms): 1,697 to 2,745 s each on 16 vCPUs (AMD EPYC, Intel Xeon).", "r²SCAN+rVV10 force constants in VASP, 4 runs (101 to 104 atoms): 551 to 959 s each on 16 vCPUs (AMD EPYC, Intel Xeon).", "r²SCAN+rVV10 elastic constants in VASP, 5 runs (101 to 104 atoms): 888 to 1,680 s each on 16 vCPUs (AMD EPYC, Intel Xeon).", "HSE06 levels in VASP, 4 runs (101 to 104 atoms): 226 to 533 s each on 16 vCPUs (AMD EPYC, Intel Xeon).", "r²SCAN optical spectrum in VASP, 4 runs (101 to 104 atoms): 564 to 952 s each on 16 vCPUs (AMD EPYC, Intel Xeon).", "r²SCAN+rVV10 elastic constants in VASP, with no result: 969 s on 16 vCPUs (Intel Xeon)."]}